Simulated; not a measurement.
{"series": "on bare α-Al₂O₃(0001): a precursor of Si dissociates at its bond to NMe₂", "what_changes": "the rest of the precursor", "about": "These values are gathered from the members' own records, and the series may have further members that aren't given here. A pair of members is compared in the methods that have both. The methods disagree on it if two put it in opposite orders, each by more than any stated margin, and it's otherwise too close to tell if one is within that margin. Signs are counted likewise. A percentage is null where the mean size is within the margin. Agreement between methods doesn't show that they're right.", "quantities": [{"quantity": "the barrier from the lowest earlier minimum on the surface to the saddle, in eV", "methods_and_checks": ["Plane-wave PAW DFT on slabs in the DFT code, with no zero-point terms. A learned potential proposed the structures, r²SCAN+rVV10 converged them, and any other method is a single point on those. This sort of step missed our check against measurements. Against 2 measured activation energies of water's and methanol's sticking on Si(001), with zero-point terms added, r²SCAN+rVV10 was off by 0.45 eV on average (123% of their mean size), and too low in each. On the same structures the error was 0.27 eV (74%) in HSE06-D3(BJ), 0.33 eV (92%) in rev-vdW-DF2, 0.15 eV (40%) in RPBE. An apparent activation energy of sticking is only a rough measure of the saddle's energy from the gas. No precursor was checked. RPBE has no dispersion term, so can put a state that dispersion binds, as it does a large adsorbed molecule, far too high. The methods' agreement is therefore also counted without it."], "members": [{"member": "SiMe₂(NMe₂)₂", "r²SCAN+rVV10": 0.47, "HSE06-D3(BJ)": 0.53, "rev-vdW-DF2": 0.42, "RPBE": 0.61, "ωB97M-V": 0.47}, {"member": "SiMe₃(NMe₂)", "r²SCAN+rVV10": 1.76, "HSE06-D3(BJ)": 1.79, "rev-vdW-DF2": 1.72, "RPBE": 1.92, "ωB97M-V": 1.82}], "agreement": {"margin": 0.03, "all methods but RPBE": {"on_each_member's_sign": {"agree": 2, "disagree": 0}, "on_each_pair's_order": {"agree": 1, "disagree": 0}}, "all methods": {"on_each_member's_sign": {"agree": 2, "disagree": 0}, "on_each_pair's_order": {"agree": 1, "disagree": 0}}, "HSE06-D3(BJ) against r²SCAN+rVV10": {"on_each_member's_sign": {"agree": 2, "disagree": 0}, "on_each_pair's_order": {"agree": 1, "disagree": 0}, "mean_difference": 0.045, "mean_absolute_difference_as_percent_of_the_mean_size": 4.0, "mean_absolute_difference_in_changes_between_members_as_percent_of_their_mean_size": 2.3}, "rev-vdW-DF2 against r²SCAN+rVV10": {"on_each_member's_sign": {"agree": 2, "disagree": 0}, "on_each_pair's_order": {"agree": 1, "disagree": 0}, "mean_difference": -0.045, "mean_absolute_difference_as_percent_of_the_mean_size": 4.0, "mean_absolute_difference_in_changes_between_members_as_percent_of_their_mean_size": 0.8}, "ωB97M-V against r²SCAN+rVV10": {"on_each_member's_sign": {"agree": 2, "disagree": 0}, "on_each_pair's_order": {"agree": 1, "disagree": 0}, "mean_difference": 0.03, "mean_absolute_difference_as_percent_of_the_mean_size": 2.7, "mean_absolute_difference_in_changes_between_members_as_percent_of_their_mean_size": 4.7}, "RPBE against r²SCAN+rVV10": {"on_each_member's_sign": {"agree": 2, "disagree": 0}, "on_each_pair's_order": {"agree": 1, "disagree": 0}, "mean_difference": 0.15, "mean_absolute_difference_as_percent_of_the_mean_size": 13.5, "mean_absolute_difference_in_changes_between_members_as_percent_of_their_mean_size": 1.6}}}, {"quantity": "the largest rise on the whole way from the reactants to the products, any desorption included, in eV", "methods_and_checks": ["Plane-wave PAW DFT on slabs in the DFT code, with no zero-point terms. A learned potential proposed the structures, r²SCAN+rVV10 converged them, and any other method is a single point on those. This sort of step missed our check against measurements. Against 2 measured activation energies of water's and methanol's sticking on Si(001), with zero-point terms added, r²SCAN+rVV10 was off by 0.45 eV on average (123% of their mean size), and too low in each. On the same structures the error was 0.27 eV (74%) in HSE06-D3(BJ), 0.33 eV (92%) in rev-vdW-DF2, 0.15 eV (40%) in RPBE. An apparent activation energy of sticking is only a rough measure of the saddle's energy from the gas. No precursor was checked. RPBE has no dispersion term, so can put a state that dispersion binds, as it does a large adsorbed molecule, far too high. The methods' agreement is therefore also counted without it."], "members": [{"member": "SiMe₂(NMe₂)₂", "r²SCAN+rVV10": 0.47, "HSE06-D3(BJ)": 0.53, "rev-vdW-DF2": 0.42, "RPBE": 0.61, "ωB97M-V": 0.47}, {"member": "SiMe₃(NMe₂)", "r²SCAN+rVV10": 1.76, "HSE06-D3(BJ)": 1.79, "rev-vdW-DF2": 1.72, "RPBE": 1.92, "ωB97M-V": 1.82}], "agreement": {"margin": 0.03, "all methods but RPBE": {"on_each_member's_sign": {"agree": 2, "disagree": 0}, "on_each_pair's_order": {"agree": 1, "disagree": 0}}, "all methods": {"on_each_member's_sign": {"agree": 2, "disagree": 0}, "on_each_pair's_order": {"agree": 1, "disagree": 0}}, "HSE06-D3(BJ) against r²SCAN+rVV10": {"on_each_member's_sign": {"agree": 2, "disagree": 0}, "on_each_pair's_order": {"agree": 1, "disagree": 0}, "mean_difference": 0.045, "mean_absolute_difference_as_percent_of_the_mean_size": 4.0, "mean_absolute_difference_in_changes_between_members_as_percent_of_their_mean_size": 2.3}, "rev-vdW-DF2 against r²SCAN+rVV10": {"on_each_member's_sign": {"agree": 2, "disagree": 0}, "on_each_pair's_order": {"agree": 1, "disagree": 0}, "mean_difference": -0.045, "mean_absolute_difference_as_percent_of_the_mean_size": 4.0, "mean_absolute_difference_in_changes_between_members_as_percent_of_their_mean_size": 0.8}, "ωB97M-V against r²SCAN+rVV10": {"on_each_member's_sign": {"agree": 2, "disagree": 0}, "on_each_pair's_order": {"agree": 1, "disagree": 0}, "mean_difference": 0.03, "mean_absolute_difference_as_percent_of_the_mean_size": 2.7, "mean_absolute_difference_in_changes_between_members_as_percent_of_their_mean_size": 4.7}, "RPBE against r²SCAN+rVV10": {"on_each_member's_sign": {"agree": 2, "disagree": 0}, "on_each_pair's_order": {"agree": 1, "disagree": 0}, "mean_difference": 0.15, "mean_absolute_difference_as_percent_of_the_mean_size": 13.5, "mean_absolute_difference_in_changes_between_members_as_percent_of_their_mean_size": 1.6}}}, {"quantity": "the saddle's energy from the gas, in eV", "methods_and_checks": ["Plane-wave PAW DFT on slabs in the DFT code, with no zero-point terms. A learned potential proposed the structures, r²SCAN+rVV10 converged them, and any other method is a single point on those. This sort of step missed our check against measurements. Against 2 measured activation energies of water's and methanol's sticking on Si(001), with zero-point terms added, r²SCAN+rVV10 was off by 0.45 eV on average (123% of their mean size), and too low in each. On the same structures the error was 0.27 eV (74%) in HSE06-D3(BJ), 0.33 eV (92%) in rev-vdW-DF2, 0.15 eV (40%) in RPBE. An apparent activation energy of sticking is only a rough measure of the saddle's energy from the gas. No precursor was checked. RPBE has no dispersion term, so can put a state that dispersion binds, as it does a large adsorbed molecule, far too high. The methods' agreement is therefore also counted without it."], "members": [{"member": "SiMe₂(NMe₂)₂", "r²SCAN+rVV10": -2.03, "HSE06-D3(BJ)": -2.2, "rev-vdW-DF2": -1.8, "RPBE": 0.15, "ωB97M-V": -2.13}, {"member": "SiMe₃(NMe₂)", "r²SCAN+rVV10": -0.6, "HSE06-D3(BJ)": -0.75, "rev-vdW-DF2": -0.42, "RPBE": 1.08, "ωB97M-V": -0.62}], "agreement": {"margin": 0.03, "all methods but RPBE": {"on_each_member's_sign": {"agree": 2, "disagree": 0}, "on_each_pair's_order": {"agree": 1, "disagree": 0}}, "all methods": {"on_each_member's_sign": {"agree": 0, "disagree": 2}, "on_each_pair's_order": {"agree": 1, "disagree": 0}}, "HSE06-D3(BJ) against r²SCAN+rVV10": {"on_each_member's_sign": {"agree": 2, "disagree": 0}, "on_each_pair's_order": {"agree": 1, "disagree": 0}, "mean_difference": -0.16, "mean_absolute_difference_as_percent_of_the_mean_size": 12.2, "mean_absolute_difference_in_changes_between_members_as_percent_of_their_mean_size": 1.4}, "rev-vdW-DF2 against r²SCAN+rVV10": {"on_each_member's_sign": {"agree": 2, "disagree": 0}, "on_each_pair's_order": {"agree": 1, "disagree": 0}, "mean_difference": 0.205, "mean_absolute_difference_as_percent_of_the_mean_size": 15.6, "mean_absolute_difference_in_changes_between_members_as_percent_of_their_mean_size": 3.5}, "ωB97M-V against r²SCAN+rVV10": {"on_each_member's_sign": {"agree": 2, "disagree": 0}, "on_each_pair's_order": {"agree": 1, "disagree": 0}, "mean_difference": -0.06, "mean_absolute_difference_as_percent_of_the_mean_size": 4.6, "mean_absolute_difference_in_changes_between_members_as_percent_of_their_mean_size": 5.6}, "RPBE against r²SCAN+rVV10": {"on_each_member's_sign": {"agree": 0, "disagree": 2}, "on_each_pair's_order": {"agree": 1, "disagree": 0}, "mean_difference": 1.93, "mean_absolute_difference_as_percent_of_the_mean_size": 146.8, "mean_absolute_difference_in_changes_between_members_as_percent_of_their_mean_size": 35.0}}}, {"quantity": "the adsorption energy, in eV", "methods_and_checks": ["Plane-wave PAW DFT on slabs in the DFT code, with no zero-point terms. A learned potential proposed the structures, r²SCAN+rVV10 converged them, and any other method is a single point on those. This sort of step missed our check against measurements. Against 2 measured activation energies of water's and methanol's sticking on Si(001), with zero-point terms added, r²SCAN+rVV10 was off by 0.45 eV on average (123% of their mean size), and too low in each. On the same structures the error was 0.27 eV (74%) in HSE06-D3(BJ), 0.33 eV (92%) in rev-vdW-DF2, 0.15 eV (40%) in RPBE. An apparent activation energy of sticking is only a rough measure of the saddle's energy from the gas. No precursor was checked. RPBE has no dispersion term, so can put a state that dispersion binds, as it does a large adsorbed molecule, far too high. The methods' agreement is therefore also counted without it."], "members": [{"member": "SiMe₂(NMe₂)₂", "r²SCAN+rVV10": -2.51, "HSE06-D3(BJ)": -2.74, "rev-vdW-DF2": -2.22, "RPBE": -0.46, "ωB97M-V": -2.6}, {"member": "SiMe₃(NMe₂)", "r²SCAN+rVV10": -2.36, "HSE06-D3(BJ)": -2.55, "rev-vdW-DF2": -2.14, "RPBE": -0.84, "ωB97M-V": -2.44}], "agreement": {"margin": 0.03, "all methods but RPBE": {"on_each_member's_sign": {"agree": 2, "disagree": 0}, "on_each_pair's_order": {"agree": 1, "disagree": 0}}, "all methods": {"on_each_member's_sign": {"agree": 2, "disagree": 0}, "on_each_pair's_order": {"agree": 0, "disagree": 1}}, "HSE06-D3(BJ) against r²SCAN+rVV10": {"on_each_member's_sign": {"agree": 2, "disagree": 0}, "on_each_pair's_order": {"agree": 1, "disagree": 0}, "mean_difference": -0.21, "mean_absolute_difference_as_percent_of_the_mean_size": 8.6, "mean_absolute_difference_in_changes_between_members_as_percent_of_their_mean_size": 26.7}, "rev-vdW-DF2 against r²SCAN+rVV10": {"on_each_member's_sign": {"agree": 2, "disagree": 0}, "on_each_pair's_order": {"agree": 1, "disagree": 0}, "mean_difference": 0.255, "mean_absolute_difference_as_percent_of_the_mean_size": 10.5, "mean_absolute_difference_in_changes_between_members_as_percent_of_their_mean_size": 46.7}, "ωB97M-V against r²SCAN+rVV10": {"on_each_member's_sign": {"agree": 2, "disagree": 0}, "on_each_pair's_order": {"agree": 1, "disagree": 0}, "mean_difference": -0.085, "mean_absolute_difference_as_percent_of_the_mean_size": 3.5, "mean_absolute_difference_in_changes_between_members_as_percent_of_their_mean_size": 6.7}, "RPBE against r²SCAN+rVV10": {"on_each_member's_sign": {"agree": 2, "disagree": 0}, "on_each_pair's_order": {"agree": 0, "disagree": 1}, "mean_difference": 1.78, "mean_absolute_difference_as_percent_of_the_mean_size": 73.3, "mean_absolute_difference_in_changes_between_members_as_percent_of_their_mean_size": 353.3}}}, {"quantity": "the reaction energy, in eV", "methods_and_checks": ["Plane-wave PAW DFT on slabs in the DFT code, with no zero-point terms. A learned potential proposed the structures, r²SCAN+rVV10 converged them, and any other method is a single point on those. This sort of step missed our check against measurements. Against 2 measured activation energies of water's and methanol's sticking on Si(001), with zero-point terms added, r²SCAN+rVV10 was off by 0.45 eV on average (123% of their mean size), and too low in each. On the same structures the error was 0.27 eV (74%) in HSE06-D3(BJ), 0.33 eV (92%) in rev-vdW-DF2, 0.15 eV (40%) in RPBE. An apparent activation energy of sticking is only a rough measure of the saddle's energy from the gas. No precursor was checked. RPBE has no dispersion term, so can put a state that dispersion binds, as it does a large adsorbed molecule, far too high. The methods' agreement is therefore also counted without it."], "members": [{"member": "SiMe₂(NMe₂)₂", "r²SCAN+rVV10": -3.01, "HSE06-D3(BJ)": -3.28, "rev-vdW-DF2": -2.72, "RPBE": -0.96, "ωB97M-V": -3.09}, {"member": "SiMe₃(NMe₂)", "r²SCAN+rVV10": -1.4, "HSE06-D3(BJ)": -1.66, "rev-vdW-DF2": -1.2, "RPBE": 0.33, "ωB97M-V": -1.51}], "agreement": {"margin": 0.03, "all methods but RPBE": {"on_each_member's_sign": {"agree": 2, "disagree": 0}, "on_each_pair's_order": {"agree": 1, "disagree": 0}}, "all methods": {"on_each_member's_sign": {"agree": 1, "disagree": 1}, "on_each_pair's_order": {"agree": 1, "disagree": 0}}, "HSE06-D3(BJ) against r²SCAN+rVV10": {"on_each_member's_sign": {"agree": 2, "disagree": 0}, "on_each_pair's_order": {"agree": 1, "disagree": 0}, "mean_difference": -0.265, "mean_absolute_difference_as_percent_of_the_mean_size": 12.0, "mean_absolute_difference_in_changes_between_members_as_percent_of_their_mean_size": 0.6}, "rev-vdW-DF2 against r²SCAN+rVV10": {"on_each_member's_sign": {"agree": 2, "disagree": 0}, "on_each_pair's_order": {"agree": 1, "disagree": 0}, "mean_difference": 0.245, "mean_absolute_difference_as_percent_of_the_mean_size": 11.1, "mean_absolute_difference_in_changes_between_members_as_percent_of_their_mean_size": 5.6}, "ωB97M-V against r²SCAN+rVV10": {"on_each_member's_sign": {"agree": 2, "disagree": 0}, "on_each_pair's_order": {"agree": 1, "disagree": 0}, "mean_difference": -0.095, "mean_absolute_difference_as_percent_of_the_mean_size": 4.3, "mean_absolute_difference_in_changes_between_members_as_percent_of_their_mean_size": 1.9}, "RPBE against r²SCAN+rVV10": {"on_each_member's_sign": {"agree": 1, "disagree": 1}, "on_each_pair's_order": {"agree": 1, "disagree": 0}, "mean_difference": 1.89, "mean_absolute_difference_as_percent_of_the_mean_size": 85.7, "mean_absolute_difference_in_changes_between_members_as_percent_of_their_mean_size": 19.9}}}]}